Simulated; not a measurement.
{"formula": "ErVO4", "space_group": "I4_1/amd", "property": "the elastic constants, and the bulk, shear and Young's moduli", "method": {"name": "small strains, starting from the crystal as relaxed in rVV10", "program": "VASP 6.6.1", "run_in": "rVV10", "as_run": ["VASP strained the relaxed crystal, in rVV10."], "in_general": "The cell is strained slightly along each independent direction, its atoms are relaxed, and the elastic constants are read from the stresses, in the ground state's own method and magnetic order. The moduli are Hill's means for a dense polycrystal at 0 K. They say how a perfect crystal gives at first, and nothing of when it yields or breaks. Our DFT code, VASP or ABINIT gives the forces and stresses, and our own scripts fit the constants to them. Outside our DFT code they also relax the atoms, and they correct VASP's stress for its cutoff.", "caveats": ["Our PAW files hold the 4f electrons of Er in the core, as those of a trivalent ion, so its 4f moments and levels are left out unless a method treats that shell by name."]}, "notes": ["VASP strained the relaxed crystal, in rVV10."], "caution": "Some of these results are doubtful; see the notes after them.", "values": {"bulk_modulus_in_GPa": 141, "shear_modulus_in_GPa": 53, "Young's_modulus_in_GPa": 140}, "structure": {"origin_choice": 2, "cell": {"a": 7.132, "c": 6.317}, "sites": [["Er", "4a", 0, 0.75, 0.125], ["V", "4b", 0, 0.25, 0.375], ["O", "16h", 0, 0.0639, 0.2]], "relaxed_in": "rVV10", "starting_structure": "a measured one from the Crystallography Open Database"}, "notes_on_the_results": {"notes": ["Elastic constants in GPa (atoms relaxed under strains of about 1%, x along a and y in the plane of a and b): C₁₁ = 259, C₁₂ = 52.5, C₁₃ = 87.6, C₃₃ = 304, C₄₄ = 46.1, C₆₆ = 19.1.", "A polycrystal, by Hill's mean: bulk modulus 141 GPa, shear modulus 52.5 GPa, Young's modulus 140 GPa, Poisson's ratio 0.33. The crystal is so anisotropic that the mean is only a rough guide, since Reuss's and Voigt's bounds put the shear modulus between 43.1 and 61.9 GPa."]}, "run_times": {"this_calculation": ["The learned potential PET-OMat, finite-difference Hessian to precondition DFT's relaxation, 4 runs (12 atoms): 9 to 10 s each on 4 vCPUs (AMD EPYC), summing to 39 s.", "VASP, rVV10 relaxation in a fixed cell for the elastic constants, 4 runs (12 atoms, 5×5×5 k-mesh): from 3.3 min to 6.2 min (both of those: 3 steps) on 16 vCPUs, summing to 19 min.", "Together these used 5.1 vCPU-hours."]}}